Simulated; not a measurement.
{"formula": "Ge(TeO3)2", "space_group": "P2_1/c", "property": "point defect", "of": {"defect": "Al on Ge's site"}, "method": {"name": "r²SCAN supercell at one k-point, searched from several starting structures in PBEsol, relaxed in VASP, given its energies by single points in our DFT code, corrected for its size, and set against HSE06's band edges", "program": "VASP 6.6.1 for the supercells' structures, with our DFT code for their energies, our DFT code for the band edges and the permittivity, and pydefect 0.10.1 for the correction", "known_error": "Twenty-four acceptors' levels were 0.26 eV from measured ones on average, and mostly too deep, and localised holes were up to 0.8 eV too deep; formation energies were 0.5 eV off for Schottky and Frenkel pairs, nearly all in halides, and a like calculation of neutral oxygen vacancies was 0.8 eV off. All those tests but the oxygen vacancies' had VASP's energies for the supercells, and not our DFT code's. The cells weren't relaxed again in our DFT code, which would usually change the energies only slightly. A capture's relaxation and emission peak are more sensitive to that."}, "notes": ["Charges from +3 to −1 were calculated, in a supercell of 72 atoms whose images lie 10.5 Å apart. There, at one mean-value k-point, away from Γ, VASP relaxed 17 defect structures with PBEsol, and then, with r²SCAN, the best at each charge that the defect held. A relaxation stops, often at its first step in the second functional, once it is predicted to gain under 4 meV more in the first or 8 meV in the second, and that gain is counted. One that runs out of steps may have up to 50 meV left. The size correction (after Kumagai and Oba) uses a static permittivity of 7.6 to 9.2 by axis.", "The remaining notes are on the crystal's structure and ground state.", "The gap in r²SCAN is typically 20 to 30% too narrow, by our tests."], "caution": "Some of these results are doubtful; see the notes after them.", "structure": {"cell": {"a": 5.249, "b": 7.129, "c": 8.955, "beta": 124.51}, "sites": [["Ge", "2a", 0, 0, 0], ["Te", "4e", 0.3, 0.1565, 0.7804], ["O", "4e", 0.1867, 0.0877, 0.2383], ["O", "4e", 0.2742, 0.7076, 0.588], ["O", "4e", 0.2882, 0.1477, 0.9887]], "relaxed_in": "r²SCAN", "starting_structure": "a measured one from the Crystallography Open Database"}, "values": {"host_band_gap_eV": 5.38, "stable_charges": null, "transition_levels": [{"charges": "+1/0", "above_valence_band_eV": null, "below_conduction_band_eV": null}, {"charges": "0/-1", "above_valence_band_eV": 1.32, "below_conduction_band_eV": 4.06, "kind": "hole localised at the defect"}], "formation_energy_with_fermi_level_at_valence_band_top_eV": {"+1": null, "0": 1.7, "-1": 3.02}, "formation_energy_with_fermi_level_in_mid_gap_eV": 0.33, "growth_for_these_energies": {"favours_the_defect": "most", "chemical_potentials_from_elements_at_0_K_eV": {"Al": -5.95, "Ge": -2.4}, "in_equilibrium_with": ["solid TeO₂ from the Materials Project", "solid Al₂TeO₆ (structure by analogy)"]}, "unpaired_electrons": {"+1": 0, "0": 1, "-1": 0}, "capture_of_a_carrier": {"charge_before": 0, "captures": "electron", "zero_phonon_line_eV": 4.06, "relaxation_energy_eV": 1.24, "mean_phonon_energy_meV": 63, "huang_rhys_factor": 19.5, "classical_barrier_to_nonradiative_capture_eV": 1.62, "emission_peak_if_radiative_eV": 2.83, "emission_width_at_300_K_eV": 0.72}}, "ground_state": {"method": "r²SCAN", "program": "our DFT code", "energy_above_hull_meV_per_atom": 0, "magnetic_order": "none"}, "notes_on_the_results": {"notes": ["Aligned by the mean electrostatic potential, HSE06's valence-band top lies 0.62 eV below r²SCAN's, and its conduction-band bottom 0.30 eV above r²SCAN's, whose gap is 4.46 eV with the supercell's settings. These values leave out spin–orbit coupling, which narrows the ground state's gap by 0.09 eV. Unless it is said below, a deep level stays put while those edges move, so its depth changes by that edge's shift.", "The formation energies and levels are from single points in our DFT code with r²SCAN, at the same k-point, on the structures that VASP relaxed: the perfect cell's and the defect's at charges of +3, +2, +1, 0 and −1, and also as the trapped hole distorts it. The elements' energies are our DFT code's too, as the chemical potentials are. The structures, the spins, the orbitals that decide which states count and the relaxation that follows a capture are VASP's. So are r²SCAN's own gap and band edges above, and the energy by which the perfect crystal traps a carrier, which therefore compares only roughly with the energies here.", "At the level (0/−1) the hole is localised on a pair of O that were 2.67 Å apart. Its energy is taken from the orbital that it empties, in the distorted cell with that orbital filled, since r²SCAN would spread it out, and moves with the valence-band top from r²SCAN to HSE06.", "At a charge of −1, it has 6 O at 1.89 Å, where Ge had 6 O at 1.89 Å. At a charge of +2, with one unpaired electron and 86% of the atoms' spin on two O, it has 6 O at 1.80 to 2.02 Å, where Ge had 6 O at 1.89 Å, and 2 Te atoms have moved 0.7 to 0.9 Å away from the defect's site, and two O have formed a bond of 1.39 Å. At a charge of 0 the defect has the localised hole. It is shared by two O, which close from 2.67 to 2.27 Å and hold 44% and 40% of its orbital.", "At a charge of 0 the defect can capture an electron from the conduction-band bottom, which frees 4.06 eV. The atoms then move, by 4.4 amu^½ Å in mass-weighted distance, and give 1.24 eV to phonons, so the emission peaks at 2.83 eV. Of that relaxation, 0.29 eV is the correction for the cell's size, mostly for the ions' polarisation beyond it. The motion and its forces are only those within the cell. By the forces that set off that motion, the phonons' mean energy is 63 meV, and so the Huang–Rhys factor is 19. That makes the band 0.66 eV wide at half its height in the cold, and 0.72 eV at 300 K. The two states' parabolas cross 1.6 eV up, which is the classical barrier to capture without light. Any error in HSE06's gap passes into these energies. Stiff modes rule the phonons' mean energy, so the Huang–Rhys factor is a lower bound. The electron is taken from its band's edge, though by this method it first traps itself in this crystal, by 0.77 eV, which would lower the zero-phonon line by as much. In our tests in GaN, this method's emission peaks were 0.15 to 0.9 eV too low.", "At a charge of +2, but for the move of the valence-band top to HSE06's, holes are bound hardly more deeply than in the perfect crystal, if at all, and may lie on the host. So that charge isn't counted. The closed shell at a charge of +1 came out unstable beside a stable open one, from whose structure it wasn't started. So a lower form or spin of it may have been missed, and its energy and levels aren't settled. By this method a hole also traps itself in the perfect crystal, by 0.50 eV, so no more than the rest of its depth binds it to the defect. Whether a charge more positive than +1 is stable isn't known, since that turns on an energy that this method can't give.", "These numbers aren't settled, and are only for information. The charges that came out stable are +2, 0 and −1.", "O₂ is taken as no richer than at 1000 K and 1 bar, and all else is at 0 K. With the Fermi level less than 2.36 eV below the conduction-band bottom its energy is below zero, so it would form until it had pushed the Fermi level back.", "Its structure at a charge of +1 isn't described here, and may differ by bonds that are broken or made. Only the nearest neighbours are listed, so longer bonds may be left out. HSE06 often makes so wide a gap too narrow, by a few tenths of an eV or, in the widest, by over 2 eV, so levels may lie further from one edge or both than is given, and one just inside the true gap may be missed. The edges' error also passes into the formation energies of charged states, and of those with a shallow or localised carrier.", "At one or more charges, the potentials at the distant atoms, on which the correction for the supercell's size is aligned, disagree among themselves. So that correction is unusually uncertain there, and the values that it's likeliest to spoil aren't given."]}, "run_times": {"this_property": ["Our DFT code, r²SCAN single point, 8 runs: from 9 s (18 atoms, 36 k-points) to 2.4 min (72 atoms, 1 k-point, spin-polarised) on 4 vCPUs, summing to 10 min.", "Our DFT code, HSE06 single point with band energies (18 atoms, 24 k-points, bands at 4 k-points): 73 s on 16 vCPUs (AMD EPYC).", "Our DFT code, r²SCAN single point with band energies, 2 runs (18 atoms, 64 k-points): 19 s (bands at 4 k-points) and 40 s (bands at 14 k-points) on 4 vCPUs.", "Our DFT code, r²SCAN DFPT Γ-point phonons, permittivity and Born charges with their ground state (18 atoms, 36 k-points, further k-points of its own for the field's response): 38 s on 16 vCPUs (AMD EPYC).", "pydefect, finite-size charge corrections, 27 runs: 2 to 3 s each on 4 vCPUs, summing to 63 s.", "Its runs, timed or not, include those on the perfect crystal, and any on an element, but not those behind its hull of competing phases."]}}